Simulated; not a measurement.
{"material": "HgI₂ on ZrS₃", "family": "stacked monolayers of unlike semiconductors", "design": {"first": "ZrS3", "second": "HgI2"}, "what": "The band offsets of one monolayer on another. The barrier for an electron is the second sheet's conduction edge less the first's, and for a hole the first's valence edge less the second's. Where a sheet's two faces are of different elements, the one named last faces the other sheet. A polar sheet's free structure may be given either way up. No sheet's stability was tested. Structures are Cartesian, in Å.", "method": "Each free sheet is relaxed in r²SCAN+rVV10 within its structure type, after a rough relaxation in PBEsol. Its band edges against the vacuum are HSE06's, with r²SCAN's shift by spin–orbit coupling. A slightly strained common cell, relaxed in r²SCAN+rVV10, adds the dipole that joining makes. It stands for a twisted or incommensurate stack, on which the spacing and binding depend. The sheets' mixing of states and screening of each other are left out, as are excitons, and an alloy is one ordered cell. All is in VASP, without spin polarisation.", "check_against_measurements": {"summary": "No barrier for electrons was scored against a measurement in this family. Five between dichalcogenides of Mo, W or Pt were missed by 0.07 eV on average (Baranowski 2017, Li 2021, Catanzaro 2023, Zhao 2024, Zhang 2025). The one that was found for another sheet, from MoS₂ into BN, is converted from two measurements for holes that disagree (Xing 2020, Huberich 2026), and the calculation is 1.3 eV under their mean. The barrier for holes failed its check, mostly through doubtful measurements that it missed by up to 2.8 eV, as from WSe₂ into SnS₂ (Zribi 2019). It was 0.4 to 0.5 eV too small into BN from three dichalcogenides (Ulstrup 2019, Sushko 2020, Magorrian 2022), and 0.4 too large from MoSe₂ into PbI₂ (Xiao 2020). From WS₂ into GaS it is 0.97 eV, against 0.58 for stoichiometric GaS and 0.92 for a sulphur-poor film (Lu 2021). The least change below is a guess from those misses. No binding energy was checked.", "properties": {"barrier for electrons": {"bar": "unchecked", "least_change_taken_as_resolved": "0.6 eV"}}, "failed": {"barrier for holes": "an error in a change of 1.12 eV, against a bar of 0.35 and 1.07 for predicting no change, mostly through three doubtful measurements among nine"}}, "caution": "Some of these results are doubtful; see the notes after them.", "first": {"name": "ZrS3", "formula": "ZrS3", "structure_type": "chains of trigonal prisms, like ZrSe₃", "edges_against_the_facing_vacuum_eV": {"r2SCAN": {"valence": -6.283, "conduction": -4.78}, "HSE06": {"valence": -6.617, "conduction": -4.6}, "HSE06_with_spin_orbit_shift": {"valence": -6.613, "conduction": -4.6}}, "edges_in_this_cell's_zone": ["0.24 Å⁻¹ from Γ", "Γ"], "gap_eV": 2.013, "least_direct_gap_eV": 2.033, "vacuum_rise_from_far_to_facing_side_eV": -0.0, "before_relaxing": {"symbols": ["Zr", "Zr", "S", "S", "S", "S", "S", "S"], "cell": [[3.676942, 0.0, 0.0], [0.0, 5.219255, 0.0], [0.0, 0.0, 19.914611]], "positions": [[2.757707, 0.743109, 11.330891], [0.919236, 3.323566, 8.58372], [0.919236, 4.903999, 12.865038], [0.919236, 0.728393, 9.471279], [2.757707, 3.338282, 10.443332], [0.919236, 1.761316, 12.914611], [2.757707, 2.305359, 7.0], [2.757707, 4.381931, 7.049573]]}, "relaxed": {"symbols": ["Zr", "Zr", "S", "S", "S", "S", "S", "S"], "cell": [[3.635424, 0.0, 0.0], [0.0, 5.155382, 0.0], [0.0, 0.0, 19.916545]], "positions": [[2.726569, 0.718008, 11.340712], [0.908857, 3.298899, 8.575833], [0.908857, 4.837023, 12.907882], [0.908857, 0.720564, 9.472277], [2.726569, 3.296344, 10.444268], [0.908857, 1.74495, 12.916545], [2.726569, 2.271957, 7.0], [2.726569, 4.335267, 7.008663]]}}, "second": {"name": "HgI2", "formula": "HgI2", "structure_type": "tetrahedra that share corners, as in red HgI₂", "edges_against_the_facing_vacuum_eV": {"r2SCAN": {"valence": -6.409, "conduction": -4.161}, "HSE06": {"valence": -6.797, "conduction": -3.962}, "HSE06_with_spin_orbit_shift": {"valence": -6.471, "conduction": -3.911}}, "edges_in_this_cell's_zone": ["0.04 Å⁻¹ from Γ", "0.04 Å⁻¹ from Γ"], "gap_eV": 2.56, "least_direct_gap_eV": 2.56, "vacuum_rise_from_far_to_facing_side_eV": -0.0, "before_relaxing": {"symbols": ["Hg", "I", "I"], "cell": [[4.357, 0.0, 0.0], [0.0, 4.357, 0.0], [0.0, 0.0, 17.43608]], "positions": [[0.0, 0.0, 8.71804], [2.1785, 0.0, 7.0], [0.0, 2.1785, 10.43608]]}, "relaxed": {"symbols": ["Hg", "I", "I"], "cell": [[4.359202, 0.0, 0.0], [0.0, 4.359202, 0.0], [0.0, 0.0, 17.593845]], "positions": [[0.0, 0.0, 8.796923], [2.179601, 0.0, 7.0], [0.0, 2.179601, 10.593845]]}}, "alignment": "type II, with electrons in ZrS₃ and holes in HgI₂, 1.87 eV apart", "barriers_from_first_into_second_eV": {"electron": 0.692, "hole": -0.146}, "stack": {"principal_strains": [[0.0127, -0.0055], [0.0056, -0.0122]], "spacing_A": 3.549, "rigid_binding_meV_per_A2": 10.78, "rise_of_second_sheet_by_the_dipole_eV": 0.004, "before_relaxing": {"symbols": ["Zr", "Zr", "S", "S", "S", "S", "S", "S", "Zr", "Zr", "S", "S", "S", "S", "S", "S", "Zr", "Zr", "S", "S", "S", "S", "S", "S", "Zr", "Zr", "S", "S", "S", "S", "S", "S", "Zr", "Zr", "S", "S", "S", "S", "S", "S", "Zr", "Zr", "S", "S", "S", "S", "S", "S", "Zr", "Zr", "S", "S", "S", "S", "S", "S", "Zr", "Zr", "S", "S", "S", "S", "S", "S", "Zr", "Zr", "S", "S", "S", "S", "S", "S", "Zr", "Zr", "S", "S", "S", "S", "S", "S", "Hg", "I", "I", "Hg", "I", "I", "Hg", "I", "I", "Hg", "I", "I", "Hg", "I", "I", "Hg", "I", "I", "Hg", "I", "I", "Hg", "I", "I", "Hg", "I", "I", "Hg", "I", "I"], "cell": [[12.197251, 0.0, 0.0], [-3.201141, 15.475104, 0.0], [0.0, 0.0, 27.04739]], "positions": [[3.456377, 12.120379, 11.340712], [6.217295, 10.569987, 8.575833], [6.867725, 9.184874, 12.907882], [5.126989, 12.891833, 9.472277], [4.546684, 9.798533, 10.444268], [5.560173, 11.969351, 12.916545], [4.113499, 10.721015, 7.0], [4.986015, 8.86296, 7.008663], [5.636445, 7.477848, 11.340712], [8.397362, 5.927456, 8.575833], [9.047792, 4.542342, 12.907882], [7.307056, 8.249301, 9.472277], [6.726751, 5.156001, 10.444268], [7.740241, 7.32682, 12.916545], [6.293567, 6.078484, 7.0], [7.166083, 4.220429, 7.008663], [7.816512, 2.835317, 11.340712], [10.57743, 1.284924, 8.575833], [8.026718, 15.374915, 12.907882], [9.487124, 3.60677, 9.472277], [8.906819, 0.51347, 10.444268], [9.920308, 2.684289, 12.916545], [8.473634, 1.435952, 7.0], [6.145009, 15.053002, 7.008663], [0.117316, 10.572869, 11.340712], [2.878234, 9.022477, 8.575833], [3.528663, 7.637363, 12.907882], [1.787928, 11.344322, 9.472277], [1.207623, 8.251022, 10.444268], [2.221112, 10.421841, 12.916545], [0.774438, 9.173505, 7.0], [1.646954, 7.31545, 7.008663], [2.297384, 5.930337, 11.340712], [5.058301, 4.379945, 8.575833], [5.708731, 2.994832, 12.907882], [3.967995, 6.701791, 9.472277], [3.38769, 3.608491, 10.444268], [4.401179, 5.77931, 12.916545], [2.954505, 4.530973, 7.0], [3.827022, 2.672919, 7.008663], [4.477451, 1.287806, 11.340712], [4.037227, 15.212518, 8.575833], [4.687657, 13.827405, 12.907882], [6.148063, 2.05926, 9.472277], [2.366616, 14.441064, 10.444268], [6.581247, 1.136778, 12.916545], [1.933432, 15.363546, 7.0], [2.805948, 13.505492, 7.008663], [8.975506, 9.025358, 11.340712], [-0.460828, 7.474966, 8.575833], [0.189602, 6.089853, 12.907882], [-1.551134, 9.796812, 9.472277], [10.065813, 6.703512, 10.444268], [-1.117949, 8.87433, 12.916545], [9.632628, 7.625994, 7.0], [10.505144, 5.76794, 7.008663], [11.155574, 4.382827, 11.340712], [1.71924, 2.832435, 8.575833], [2.36967, 1.447321, 12.907882], [0.628934, 5.15428, 9.472277], [0.048629, 2.060981, 10.444268], [1.062118, 4.231799, 12.916545], [-0.384556, 2.983463, 7.0], [0.487961, 1.125408, 7.008663], [-2.062751, 15.2154, 11.340712], [0.698166, 13.665008, 8.575833], [1.348596, 12.279895, 12.907882], [2.809001, 0.511749, 9.472277], [-0.972445, 12.893554, 10.444268], [0.041044, 15.064372, 12.916545], [-1.40563, 13.816036, 7.0], [-0.533113, 11.957981, 7.008663], [6.795438, 13.66789, 11.340712], [9.556356, 12.117498, 8.575833], [-1.990465, 10.732384, 12.907882], [8.46605, 14.439343, 9.472277], [7.885745, 11.346043, 10.444268], [8.899234, 13.516862, 12.916545], [7.45256, 12.268525, 7.0], [8.325077, 10.410471, 7.008663], [9.427573, 3.265021, 18.250467], [7.887733, 4.812531, 20.04739], [7.918099, 1.71751, 16.453545], [6.408626, 0.17, 18.250467], [4.868786, 1.71751, 20.04739], [1.698011, 14.097594, 16.453545], [9.366841, 9.455063, 18.250467], [7.827002, 11.002573, 20.04739], [7.857368, 7.907552, 16.453545], [6.347894, 6.360042, 18.250467], [4.808055, 7.907552, 20.04739], [4.838421, 4.812531, 16.453545], [3.328947, 3.265021, 18.250467], [1.789108, 4.812531, 20.04739], [1.819474, 1.71751, 16.453545], [0.31, 0.17, 18.250467], [10.967412, 1.71751, 20.04739], [7.796636, 14.097594, 16.453545], [6.287163, 12.550084, 18.250467], [4.747323, 14.097594, 20.04739], [4.777689, 11.002573, 16.453545], [3.268216, 9.455063, 18.250467], [1.728376, 11.002573, 20.04739], [1.758742, 7.907552, 16.453545], [0.249269, 6.360042, 18.250467], [-1.290571, 7.907552, 20.04739], [10.937046, 4.812531, 16.453545], [0.188537, 12.550084, 18.250467], [-1.351302, 14.097594, 20.04739], [-1.320936, 11.002573, 16.453545]]}, "relaxed": {"symbols": ["Zr", "Zr", "S", "S", "S", "S", "S", "S", "Zr", "Zr", "S", "S", "S", "S", "S", "S", "Zr", "Zr", "S", "S", "S", "S", "S", "S", "Zr", "Zr", "S", "S", "S", "S", "S", "S", "Zr", "Zr", "S", "S", "S", "S", "S", "S", "Zr", "Zr", "S", "S", "S", "S", "S", "S", "Zr", "Zr", "S", "S", "S", "S", "S", "S", "Zr", "Zr", "S", "S", "S", "S", "S", "S", "Zr", "Zr", "S", "S", "S", "S", "S", "S", "Zr", "Zr", "S", "S", "S", "S", "S", "S", "Hg", "I", "I", "Hg", "I", "I", "Hg", "I", "I", "Hg", "I", "I", "Hg", "I", "I", "Hg", "I", "I", "Hg", "I", "I", "Hg", "I", "I", "Hg", "I", "I", "Hg", "I", "I"], "cell": [[12.197251, 0.0, 0.0], [-3.201141, 15.475104, 0.0], [0.0, 0.0, 27.057337]], "positions": [[3.458757, 12.1207, 11.344386], [6.218509, 10.56982, 8.567992], [6.873088, 9.180095, 12.904046], [5.126231, 12.893508, 9.481014], [4.544653, 9.801456, 10.42588], [5.574939, 11.963148, 12.889097], [4.115141, 10.730696, 7.006333], [4.981364, 8.860186, 7.010354], [5.633046, 7.484443, 11.328761], [8.397699, 5.928451, 8.568132], [9.04755, 4.54519, 12.899745], [7.3035, 8.252336, 9.472444], [6.727641, 5.156231, 10.425806], [7.734989, 7.306698, 12.869069], [6.293997, 6.08403, 7.005346], [7.166432, 4.215812, 7.013624], [7.81729, 2.833089, 11.342633], [10.575384, 1.285557, 8.565856], [8.036106, 15.383584, 12.891331], [9.486956, 3.605895, 9.483381], [8.904987, 0.51471, 10.428038], [9.920781, 2.676295, 12.911651], [8.472512, 1.439844, 7.000013], [6.141349, 15.045385, 7.012685], [0.118457, 10.567214, 11.340499], [2.876079, 9.022977, 8.565859], [3.53526, 7.643401, 12.898672], [1.788709, 11.343319, 9.483165], [1.20583, 8.251057, 10.428305], [2.223149, 10.414817, 12.914661], [0.773462, 9.177335, 7.0], [1.643426, 7.307726, 7.01268], [2.295861, 5.932653, 11.339263], [5.058977, 4.378569, 8.569832], [5.712032, 2.997522, 12.90023], [3.963156, 6.701708, 9.476546], [3.387569, 3.607561, 10.428338], [4.40406, 5.773646, 12.877631], [2.955786, 4.536918, 7.009732], [3.826027, 2.668053, 7.010358], [4.479201, 1.285659, 11.333274], [4.036954, 15.212685, 8.568844], [4.693076, 13.827828, 12.914011], [6.150555, 2.06157, 9.479545], [2.36689, 14.438421, 10.42854], [6.573678, 1.123924, 12.899028], [1.933249, 15.371117, 7.006837], [2.806226, 13.502326, 7.012286], [8.973511, 9.021454, 11.332637], [-0.461084, 7.474914, 8.568388], [0.191398, 6.096669, 12.900215], [-1.548311, 9.795535, 9.477993], [10.066615, 6.701217, 10.427675], [-1.126489, 8.874009, 12.92029], [9.632169, 7.633183, 7.00667], [10.505286, 5.764566, 7.01242], [11.157172, 4.381629, 11.344958], [1.720761, 2.831259, 8.568614], [2.374182, 1.460611, 12.859199], [0.628917, 5.153745, 9.481712], [0.046944, 2.062443, 10.425406], [1.063203, 4.227241, 12.917809], [-0.382584, 2.993202, 7.006494], [0.483602, 1.122706, 7.010396], [-2.062119, 15.215232, 11.328994], [0.69888, 13.665974, 8.567211], [1.345391, 12.280825, 12.896194], [2.80901, 0.511004, 9.473281], [-0.969293, 12.892867, 10.425759], [0.032226, 15.061371, 12.904029], [-1.405201, 13.821409, 7.005127], [-0.532869, 11.953113, 7.013511], [6.797467, 13.67404, 11.336567], [9.557406, 12.115321, 8.569772], [-1.998898, 10.742415, 12.863754], [8.463979, 14.438373, 9.474583], [7.884799, 11.344855, 10.427431], [8.904665, 13.511701, 12.888244], [7.454071, 12.274628, 7.00955], [8.324151, 10.405696, 7.010133], [9.428553, 3.263408, 18.254], [7.890783, 4.811394, 20.054383], [7.926503, 1.720304, 16.432097], [6.404195, 0.170161, 18.255073], [4.87195, 1.716662, 20.057014], [1.70836, 14.102882, 16.432041], [9.373943, 9.455348, 18.270476], [7.825358, 11.003769, 20.055567], [7.866734, 7.910269, 16.466746], [6.343711, 6.357949, 18.268335], [4.804814, 7.908511, 20.057149], [4.839642, 4.808766, 16.454468], [3.330836, 3.263355, 18.268301], [1.7847, 4.814069, 20.053819], [1.808796, 1.718114, 16.455568], [0.308159, 0.173823, 18.26744], [10.964132, 1.720308, 20.057117], [7.783105, 14.093449, 16.458014], [6.281165, 12.547854, 18.261325], [4.745408, 14.100114, 20.053543], [4.769414, 10.992345, 16.435788], [3.269114, 9.450788, 18.255576], [1.729698, 11.001177, 20.054048], [1.750509, 7.906485, 16.425537], [0.252059, 6.365353, 18.25309], [-1.287359, 7.904651, 20.057337], [10.937061, 4.814241, 16.431829], [0.193216, 12.55477, 18.26177], [-1.350923, 14.097854, 20.055213], [-1.312086, 11.012772, 16.45378]]}}, "notes_on_the_results": {"warnings": ["One barrier is too near zero for this method to settle the type of alignment."]}, "run_times": ["r²SCAN+rVV10 relaxation of a free sheet in VASP, on 9×6 k-points (8 atoms): 1,529 s on 16 vCPUs (AMD EPYC).", "r²SCAN and HSE06 bands of a free sheet in VASP, on 14×10 k-points (8 atoms): 818 s on 60 vCPUs (Intel Xeon).", "r²SCAN bands of a free sheet with spin–orbit coupling in VASP, on 14×10 k-points (8 atoms): 204 s on 60 vCPUs (Intel Xeon).", "r²SCAN+rVV10 relaxation of a free sheet in VASP, on 7×7 k-points (3 atoms): 397 s on 16 vCPUs (AMD EPYC).", "r²SCAN and HSE06 bands of a free sheet in VASP, on 12×12 k-points (3 atoms): 164 s on 16 vCPUs (AMD EPYC).", "r²SCAN bands of a free sheet with spin–orbit coupling in VASP, on 36×36 k-points (3 atoms): 1,358 s on 16 vCPUs (Intel Xeon).", "r²SCAN+rVV10 search for the stack's spacing in VASP, on 2×2 k-points (110 atoms): 1,279 s on 60 vCPUs (AMD EPYC).", "r²SCAN+rVV10 relaxation of the stack in VASP, on 2×2 k-points (110 atoms): 4,257 s on 60 vCPUs (AMD EPYC).", "r²SCAN+rVV10 energy and dipole of the stack in VASP, on 2×2 k-points (110 atoms): 935 s on 60 vCPUs (Intel Xeon).", "r²SCAN+rVV10 energy and dipole of the stack's lower sheet in VASP, on 2×2 k-points (80 atoms): 3,003 s on 60 vCPUs (Intel Xeon).", "r²SCAN+rVV10 energy and dipole of the stack's upper sheet in VASP, on 2×2 k-points (30 atoms): 541 s on 60 vCPUs (AMD EPYC)."]}